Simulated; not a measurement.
{"series": "added Br (1/2 for each (1×1) cell), on bare fcc (100) faces of the class: metal", "what_changes": "the material, and with it the slab's cell and thickness", "about": "These values are gathered from the members' own records, and the series may have further members that aren't given here. A pair of members is compared in the methods that have both. The methods disagree on it if two put it in opposite orders, each by more than any stated margin, and it's otherwise too close to tell if one is within that margin. Signs are counted likewise. A percentage is null where the mean size is within the margin. Agreement between methods doesn't show that they're right.", "quantities": [{"quantity": "the mean energy of 1/2 Br₂(g) → Br(surface), in eV", "methods_and_checks": ["r²SCAN+rVV10, on the lowest structures that a search on learned potentials and DFT's relaxations found. A mean or a change counts from the starting surface. RPBE and rev-vdW-DF2 are single points on the r²SCAN+rVV10 structures and lattice, and of those only rev-vdW-DF2 has dispersion. The cell keeps the untreated lattice, so a modified layer can be strained. Energies have no zero-point, thermal or spin–orbit terms, and none is a barrier. Against measurements, r²SCAN+rVV10 overbound atoms on metals by a mean 12% of their bonds (28% for halogens), where RPBE erred by 5%, and its shifts of levels were off by 38%. Both missed our marks."], "members": [{"member": "bare Ag(100), at 6.0 per nm²", "note": "The added atoms lie on the surface, and break none of its back bonds.", "r²SCAN+rVV10": -2.04, "RPBE": -1.19, "rev-vdW-DF2": -1.69}, {"member": "bare Al(100), at 6.3 per nm²", "note": "Back bonds broken in the cell: 34. Added atoms that lie beneath a neighbour: 0. Atoms other than H, N, O, S and halogens that lie over 1.2 Å from the starting places that they best match: 8 Al (up to 2.5 Å; 4 lifted by over 1.5 Å, and at most 1.5). With so many moved, another matching of the atoms could give far fewer broken and new bonds. New bonds among the surface's own atoms: 16 Al–Al.", "r²SCAN+rVV10": -2.03, "RPBE": -1.57, "rev-vdW-DF2": -1.9}, {"member": "bare Au(100), at 5.9 per nm²", "note": "The added atoms lie on the surface, and break none of its back bonds.", "r²SCAN+rVV10": -1.48, "RPBE": -0.7, "rev-vdW-DF2": -1.23}, {"member": "bare Cu(100), at 7.9 per nm²", "note": "The added atoms lie on the surface, and break none of its back bonds.", "r²SCAN+rVV10": -2.2, "RPBE": -1.27, "rev-vdW-DF2": -1.83}, {"member": "bare Ir(100), at 6.8 per nm²", "note": "The added atoms lie on the surface, and break none of its back bonds.", "r²SCAN+rVV10": -2.22, "RPBE": -1.39, "rev-vdW-DF2": -1.95}, {"member": "bare Pd(100), at 6.6 per nm²", "note": "The added atoms lie on the surface, and break none of its back bonds. Its own record lists a doubt.", "r²SCAN+rVV10": -2.11, "RPBE": -1.15, "rev-vdW-DF2": -1.77}, {"member": "bare Rh(100), at 7.0 per nm²", "note": "The added atoms lie on the surface, and break none of its back bonds. Its own record lists a doubt.", "r²SCAN+rVV10": -2.41, "RPBE": -1.45, "rev-vdW-DF2": -2.08}], "agreement": {"margin": 0.03, "all methods": {"on_each_member's_sign": {"agree": 7, "disagree": 0}, "on_each_pair's_order": {"agree": 14, "disagree": 5, "too_close_to_tell": 2}}, "RPBE against r²SCAN+rVV10": {"on_each_member's_sign": {"agree": 7, "disagree": 0}, "on_each_pair's_order": {"agree": 14, "disagree": 5, "too_close_to_tell": 2}, "mean_difference": 0.824, "mean_absolute_difference_as_percent_of_the_mean_size": 39.8, "mean_absolute_difference_in_changes_between_members_as_percent_of_their_mean_size": 58.9}, "rev-vdW-DF2 against r²SCAN+rVV10": {"on_each_member's_sign": {"agree": 7, "disagree": 0}, "on_each_pair's_order": {"agree": 17, "disagree": 2, "too_close_to_tell": 2}, "mean_difference": 0.291, "mean_absolute_difference_as_percent_of_the_mean_size": 14.1, "mean_absolute_difference_in_changes_between_members_as_percent_of_their_mean_size": 29.7}}}, {"quantity": "the change of the work function, in eV", "methods_and_checks": [{"for": ["bare Ag(100), at 6.0 per nm²", "bare Au(100), at 5.9 per nm²", "bare Cu(100), at 7.9 per nm²", "bare Ir(100), at 6.8 per nm²", "bare Pd(100), at 6.6 per nm²", "bare Rh(100), at 7.0 per nm²"], "about": "r²SCAN+rVV10, on the lowest structures that a search on learned potentials and DFT's relaxations found. A mean or a change counts from the starting surface. RPBE and rev-vdW-DF2 are single points on the r²SCAN+rVV10 structures and lattice, and of those only rev-vdW-DF2 has dispersion. The cell keeps the untreated lattice, so a modified layer can be strained. Energies have no zero-point, thermal or spin–orbit terms, and none is a barrier. Against measurements, r²SCAN+rVV10 overbound atoms on metals by a mean 12% of their bonds (28% for halogens), where RPBE erred by 5%, and its shifts of levels were off by 38%. Both missed our marks."}, {"for": ["bare Al(100), at 6.3 per nm²"], "about": "r²SCAN+rVV10, on the lowest structures that a search on learned potentials and DFT's relaxations found. A mean or a change counts from the starting surface. RPBE and rev-vdW-DF2 are single points on the r²SCAN+rVV10 structures and lattice, and of those only rev-vdW-DF2 has dispersion. The cell keeps the untreated lattice, so a modified layer can be strained. Energies have no zero-point, thermal or spin–orbit terms, and none is a barrier. Against measurements, r²SCAN+rVV10 overbound atoms on metals by a mean 12% of their bonds (28% for halogens), where RPBE erred by 5%, and its shifts of levels were off by 38%. Both missed our marks. A rebuilt layer's shift of levels depends on the structure that its search ended in, which all the methods share. In 76 such layers a second search moved it by a mean 22% (0.24 eV) in r²SCAN+rVV10, and by up to 2 eV, with a change of sign. It moved 78 plain overlayers' shifts by a mean 4%, and seven of those by 0.05 to 0.5 eV."}], "members": [{"member": "bare Ag(100), at 6.0 per nm²", "r²SCAN+rVV10": 1.37, "RPBE": 1.31, "rev-vdW-DF2": 1.15}, {"member": "bare Al(100), at 6.3 per nm²", "r²SCAN+rVV10": 1.17, "RPBE": 1.14, "rev-vdW-DF2": 1.15}, {"member": "bare Au(100), at 5.9 per nm²", "r²SCAN+rVV10": 0.82, "RPBE": 0.78, "rev-vdW-DF2": 0.6}, {"member": "bare Cu(100), at 7.9 per nm²", "r²SCAN+rVV10": 0.46, "RPBE": 0.43, "rev-vdW-DF2": 0.37}, {"member": "bare Ir(100), at 6.8 per nm²", "r²SCAN+rVV10": -0.65, "RPBE": -0.62, "rev-vdW-DF2": -0.72}, {"member": "bare Pd(100), at 6.6 per nm²", "note": "Its own record lists a doubt.", "r²SCAN+rVV10": 0.12, "RPBE": 0.04, "rev-vdW-DF2": -0.14}, {"member": "bare Rh(100), at 7.0 per nm²", "note": "Its own record lists a doubt.", "r²SCAN+rVV10": -0.76, "RPBE": -0.74, "rev-vdW-DF2": -0.88}], "agreement": {"margin": 0.03, "all methods": {"on_each_member's_sign": {"agree": 6, "disagree": 1}, "on_each_pair's_order": {"agree": 20, "disagree": 0, "too_close_to_tell": 1}}, "RPBE against r²SCAN+rVV10": {"on_each_member's_sign": {"agree": 7, "disagree": 0}, "on_each_pair's_order": {"agree": 21, "disagree": 0}, "mean_difference": -0.0271, "mean_absolute_difference_as_percent_of_the_mean_size": 5.4, "mean_absolute_difference_in_changes_between_members_as_percent_of_their_mean_size": 4.7}, "rev-vdW-DF2 against r²SCAN+rVV10": {"on_each_member's_sign": {"agree": 6, "disagree": 1}, "on_each_pair's_order": {"agree": 20, "disagree": 0, "too_close_to_tell": 1}, "mean_difference": -0.143, "mean_absolute_difference_as_percent_of_the_mean_size": 18.7, "mean_absolute_difference_in_changes_between_members_as_percent_of_their_mean_size": 10.7}}}]}